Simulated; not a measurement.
{"formula": "ZrCo4Rh", "space_group": "F-43m", "property": "magnetocrystalline anisotropy and orbital moments", "method": {"name": "r²SCAN with spin–orbit coupling, by second variation with a local stand-in for r²SCAN's exchange–correlation kernel in the spins' response", "program": "dft", "known_error": "We haven't tested its orbital moments against measurements."}, "notes": ["Orbital moments are means over a site's atoms, within atomic spheres, in second variation, and positive where parallel to the atom's spin.", "The finest k-mesh has 512 points, with 55 empty bands and a smearing of 0.1 eV.", "The remaining notes are on the crystal's structure and ground state.", "r²SCAN puts the magnetic metals Cr, Fe and Co too low in energy beside many of their compounds, so one that has been made can seem unstable, most of all where that element is among its competing phases.", "r²SCAN can give a metal moments that are too large, or that the real one lacks, and can choose the wrong order."], "caution": "The crystal's structure or ground state is in some doubt; see the notes after the results.", "structure": {"cell": {"a": 6.768}, "sites": [["Zr", "4a", 0, 0, 0], ["Co", "16e", 0.625, 0.625, 0.625], ["Rh", "4c", 0.25, 0.25, 0.25]], "relaxed_in": "r²SCAN", "starting_structure": "a calculated one from the Alexandria database"}, "values": {"anisotropy_constant_MJ_per_m3": null, "spin_magnetisation_T": 1.08, "orbital_moments_μB": {"spins along a": {"Zr": -0.014, "Co": 0.07, "Rh": 0.05}}}, "ground_state": {"method": "r²SCAN", "program": "dft", "energy_above_hull_meV_per_atom": 46, "magnetic_order": "ferromagnetic"}, "notes_on_the_results": {"notes": ["Spin–orbit coupling is added to the collinear state by second variation. In r²SCAN the spin moments within atomic spheres are Zr −0.35, Co 1.88, Rh 0.74 μB.", "The crystal and its order are cubic, so to second order in the coupling no direction is favoured. The fourth-order constant that is left isn't calculated. In a metal it is usually some hundredths of a MJ/m³, but can be much more where an atom has a large orbital moment.", "The remaining notes are on the crystal's structure and ground state.", "The ground state leaves out spin–orbit coupling, which is strong on Rh, and can change or remove the moments, and with them the order and any gap."]}, "run_times": {"this_property": ["r²SCAN single point with force-theorem magnetic anisotropy (6 atoms, 8×8×8 k-mesh, spin-polarised): 40 s on 4 vCPUs (AMD EPYC)."]}}